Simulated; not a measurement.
{"formula": "RbLiMnI4", "space_group": "I-4", "property": "relaxed structure and formation energy", "method": {"name": "r²SCAN+U+rVV10 (U = 1.7 eV on Mn)", "program": "our DFT code", "known_error": "On oxides and halides with a U in our tests, it missed measured formation enthalpies by 0.03 eV per atom and volumes by 2% on average. Its competing phases and elements may have used any of our builds. Put on one zero, their energies agreed within 0.13 meV per atom in nine of ten, but about one magnetic run in fifty ended in another state."}, "notes": ["A learned potential took the relaxation's first steps, and DFT finished it. No distortion of lower symmetry was looked for, except any that an order of spins or orbitals brings, so the crystal may be unstable against one.", "The values with spin–orbit coupling rest on a further run, with no atom moved and the spins started along c. All the others leave it out. In our tests on six compounds, our DFT code and VASP differed by 0.01 eV per atom on average in the coupling's effect on the formation energy.", "The hull is built from a list of measured and predicted phases of these elements, in the same method. Most of those were relaxed by a learned potential and then loosely by DFT, which in a few left the potential's cell as it was.", "The energies of the metals with a U, and of O₂, F₂ and Cl₂, each have a shift that is fitted to measured formation enthalpies.", "The formation energy is relative to bcc Rb, bcc Li, Mn's fitted energy and solid I₂.", "Our list of phases has no other structure of this formula, so none was compared.", "Its gap is called direct or indirect in the zone of the magnetic cell, which is twice as large as the crystal's primitive cell and folds its bands.", "In our tests on five chlorides and bromides, the gap in r²SCAN with a U was up to 1.5 eV too narrow.", "With spin–orbit coupling a gap in r²SCAN+U+rVV10 is usually too narrow, so it needn't be nearer the real one than the gap without.", "r²SCAN+U+rVV10 can choose the wrong magnetic order, or give one to a crystal that really has none."], "values": {"formation_energy_eV_per_atom": -1.191, "energy_above_hull_meV_per_atom": 57, "band_gap_eV": 3.45, "gap_is_direct": false, "least_direct_gap_eV": 3.46, "density_g_per_cm3": 3.79, "volume_Å3_per_atom": 41.02, "magnetic_order": "antiferromagnetic", "kind_of_order_is_decided_in_this_method": true, "net_moment_μB_per_formula_unit": 0.0, "formation_energy_with_spin_orbit_eV_per_atom": -1.176, "band_gap_with_spin_orbit_eV": 3.3, "dimensions_of_bonding": 3, "is_polar": false, "nearest_neighbours_Å": {"Li–I": 2.73, "Mn–I": 2.76, "Rb–I": 3.59}, "neighbours": {"Rb": "8 I (4 at 3.59 and 4 at 3.91 Å) [RbI₈ triangular dodecahedron]", "Li": "4 I at 2.73 Å [LiI₄ tetrahedron, angles 106 to 116°]", "Mn": "4 I at 2.76 Å [MnI₄, with angles of 95 and 144°]", "I": "1 Li at 2.73 Å, 1 Mn at 2.76 Å and 2 Rb at 3.59 and 3.91 Å"}, "lowest_mixture_of_other_formulas": [{"formula": "MnI2", "space_group": "P-3m1", "share_of_atoms": 0.429, "formation_energy_eV_per_atom": -0.848, "structure_is_from": "the Materials Project"}, {"formula": "Rb2LiI3", "space_group": "Pnma", "share_of_atoms": 0.429, "formation_energy_eV_per_atom": -1.609, "structure_is_from": "Alexandria"}, {"formula": "LiI", "space_group": "Fm-3m", "share_of_atoms": 0.143, "formation_energy_eV_per_atom": -1.365, "structure_is_from": "the Materials Project"}], "energy_above_that_mixture_meV_per_atom": 57}, "structure": {"cell": {"a": 7.898, "c": 9.207}, "sites": [["Rb", "2a", 0, 0, 0], ["Li", "2b", 0, 0, 0.5], ["Mn", "2c", 0, 0.5, 0.25], ["I", "8g", 0.1873, 0.2251, 0.3428]], "relaxed_in": "r²SCAN+U+rVV10 (U = 1.7 eV on Mn)", "before_relaxation": {"source": "a calculated one from the Alexandria database", "space_group": "I-4", "cell": {"a": 7.956, "c": 10.89}, "sites": [["Rb", "2a", 0, 0, 0], ["Li", "2b", 0, 0, 0.5], ["Mn", "2c", 0, 0.5, 0.25], ["I", "8g", 0.165, 0.2454, 0.3635]]}}, "notes_on_the_results": {"notes": ["Through its 4 I, Li shares corners with 4 Mn. Through its 4 I, Mn shares corners with 4 Li. That count leaves out Rb.", "The spins lie 7.2 Å or more apart and hardly couple, so they would be paramagnetic at all but the lowest temperatures.", "Occupations of the d shells' natural orbitals, out of 1 for each spin, with U = 1.7 eV on Mn: Mn, majority 1.00 × 4, 0.99 and minority 0.13, 0.04 × 2, 0.03, 0.02."]}, "run_times": {"relaxation_and_ground_state": ["The learned potential PET-OMat, first guess at the structure, which DFT may not use (7 atoms): 7 s on 4 vCPUs (AMD EPYC).", "Our DFT code, r²SCAN+U+rVV10 single point, 6 runs (spin-polarised): from 17 s (7 atoms, 3×3×3 k-mesh) to 43 s (7 atoms, 4×4×4 k-mesh, light settings) on 4 vCPUs (Intel Xeon), summing to 2.9 min.", "Our DFT code, r²SCAN+U+rVV10 single point, 2 runs (14 atoms, 32 k-points, spin-polarised, light settings): 7 to 20 s each on 16 vCPUs.", "Our DFT code, r²SCAN+U+rVV10 relaxation, 2 runs (7 atoms, spin-polarised): 27 s (32 k-points, 2 steps) and 51 s (3×3×3 k-mesh, 7 steps) on 4 vCPUs (Intel Xeon).", "Our DFT code, r²SCAN+U+rVV10 relaxation, 3 runs (spin-polarised, 2 steps): from 24 s (7 atoms, 128 k-points) to 38 s (14 atoms, 64 k-points) on 16 vCPUs (Intel Xeon), summing to 89 s.", "Our DFT code, r²SCAN+U+rVV10 single point with band energies, 3 runs (14 atoms, spin-polarised): from 19 s (16 k-points, bands at 13 k-points) to 39 s (64 k-points, bands at 21 k-points) on 16 vCPUs, summing to 85 s.", "Our DFT code, r²SCAN+U+rVV10+SOC single point with band energies, 2 runs (14 atoms, 16 k-points): 39 s (with a search for the band edges over many further k-points) and 77 s (bands at 13 k-points) on 16 vCPUs (Intel Xeon).", "Together these used 1.7 vCPU-hours."]}}